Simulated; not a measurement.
{"formula": "GaHf4S8", "space_group": "R-3m", "property": "plasma frequency and Fermi velocity", "method": {"name": "r²SCAN", "program": "The DFT code and BoltzTraP2 26.3.1", "known_error": "In our tests on 28 metals, its plasma frequencies missed the measured ones by 13% in the median and were mostly too high, most of all in the magnets Fe and FeSn, at 1.7 and 2.6 times the measured."}, "notes": ["BoltzTraP2 interpolated the bands from 1469 irreducible k-points. The sums over the Fermi surface are at 300 K, without spin–orbit coupling. The plasma frequency is Drude's, unscreened. All electrons are taken to have one mean free path λ, which isn't calculated. Correlations that make electrons heavier are left out."], "caution": "The crystal's structure or ground state is in some doubt; see the notes after the results.", "values": {"plasma_frequency_eV": 2.16, "rms_fermi_velocity_1e5_m_per_s": 3.66, "resistivity_times_mean_free_path_1e-16_ohm_m2": 40.0, "lowest_plasma_frequency_eV": 0.44, "highest_plasma_frequency_eV": 2.63, "resistivity_times_mean_free_path_along_best_axis_1e-16_ohm_m2": 27.1, "resistivity_times_mean_free_path_along_worst_axis_1e-16_ohm_m2": 882}, "structure": {"cell": {"a": 7.23, "c": 21.034}, "sites": [["Ga", "3a", 0, 0, 0], ["Hf", "3b", 0, 0, 0.5], ["Hf", "9d", 0.5, 0, 0.5], ["S", "6c", 0, 0, 0.2355], ["S", "18h", 0.1667, 0.8333, 0.5704]], "relaxed_in": "r²SCAN", "starting_structure": "a calculated one from the Alexandria database"}, "ground_state": {"method": "r²SCAN", "program": "dft", "energy_above_hull_meV_per_atom": 57, "magnetic_order": "none"}, "notes_on_the_results": {"notes": ["The plasma frequency is 2.63 eV in the ab plane and 0.44 along c, with a root mean square of 2.16. On their own k-mesh, these sums have 0.32 states per eV and atom at the Fermi level.", "The resistivity times λ is 27.1 × 10⁻¹⁶ Ω m² in the ab plane and 882 along c, with a harmonic mean of 40.0.", "The remaining notes are on the crystal's structure and ground state.", "Learned potentials relaxed some other structures of this formula and put them higher, and DFT didn't calculate them, so one may still be lower.", "The ground state's Fermi level lies about 0.4 eV above a gap of about 0.5 eV, with 1 electron between them for every 13 atoms."]}, "run_times": {"this_property": ["r²SCAN single point with band energies, 9 runs (13 atoms, 196 k-points): from 10 s (bands at 32 k-points) to 63 s (bands at 1,469 k-points) on 16 vCPUs (AMD EPYC), summing to 5.0 min.", "BoltzTraP2, band interpolation and Boltzmann transport, 5 runs (13 atoms, 3 bands): from 2 s (32 irreducible k-points) to 16 s (1,469 irreducible k-points) on 4 vCPUs (AMD EPYC), summing to 28 s.", "Together these used 82 vCPU-minutes."]}}